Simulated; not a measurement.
{"formula": "Y2Ga6Al", "space_group": "P-3m1", "property": "electron–phonon coupling and superconductivity", "method": {"name": "Harmonic phonons and their coupling to the electrons by linear response in r²SCAN, without spin–orbit coupling, and then the isotropic Eliashberg equations, with an assumed μ* of 0.13, the conventional value (arXiv:cond-mat/9604124), which we take at the phonons' root mean square energy", "program": "dft", "known_error": "In our tests on 39 superconductors it gave 0.3 to 5.5 times the measured transition temperature, and typically 1.3 times, on 20 its λ was typically 1.5 times the value inferred from experiment, and a few metals that hardly superconduct, or don't, got transitions of up to 12 K."}, "notes": ["The mesh of phonons stands for a supercell 12 Å wide. The electrons' smearing of 0.4 eV, with which the phonons were calculated, can hide a weak charge-density wave. For the sums over the Fermi surface, the phonons and their coupling were interpolated onto a much denser mesh.", "Our own script gets the gap at 0 K, which is Δ and not 2Δ, from the isotropic transition by Mitrović's fit, the coherence length from that gap, and the penetration depth from λ and the plasma energy, as means over directions for a crystal without defects."], "caution": "Some of these results are doubtful; see the notes after them.", "values": {"electron_phonon_coupling_lambda": 0.43, "lambda_by_the_element_that_moves": {"Y": 0.1, "Ga": 0.29, "Al": 0.04}, "three_lowest_branches_share_of_lambda_percent": 26, "most_strongly_coupled_share_of_the_zone_that_gives_half_of_lambda_percent": 43, "superconducting_temperature_K": 0.38, "superconducting_temperature_at_other_mu_star_K": {"0.10": 0.82, "0.16": 0.15}, "superconducting_temperature_anisotropic_K": 0.39, "superconducting_temperature_by_mcmillans_formula_K": 0.46, "superconducting_temperature_by_allen_and_dynes_formula_K": 0.46, "superconducting_gap_meV": 0.059, "london_penetration_depth_nm": 50, "coherence_length_nm": 1900, "sommerfeld_coefficient_with_phonon_enhancement_mJ_per_K2_per_mol_of_formula_units": 8.2, "states_of_both_spins_at_fermi_level_per_eV_per_atom": 0.27, "plasma_energy_eV": 4.7, "root_mean_square_fermi_speed_1e6_m_per_s": 0.77, "coupling_weighted_logarithmic_mean_phonon_energy_meV": 13, "coupling_weighted_root_mean_square_phonon_energy_meV": 17, "lambda_times_mean_square_phonon_energy_meV2": 120, "phonon_energy_below_which_half_of_lambda_lies_meV": 14, "highest_phonon_energy_meV": 41}, "structure": {"cell": {"a": 5.903, "c": 5.613}, "sites": [["Y", "2d", "1/3", "2/3", 0.1447], ["Ga", "6i", 0.1805, 0.8195, 0.6659], ["Al", "1a", 0, 0, 0]], "relaxed_in": "r²SCAN", "starting_structure": "a calculated one from the Alexandria database"}, "ground_state": {"method": "r²SCAN", "program": "dft", "energy_above_hull_meV_per_atom": 12, "magnetic_order": "none"}, "notes_on_the_results": {"notes": ["The density of states is averaged over much less than 0.1 eV, and a mean over that range differs from it.", "The anisotropic transition temperature is from equations that let the gap vary over the Fermi surface, and follow the density of states away from the Fermi level. At a quarter of that temperature, the middle 90% of the states at the Fermi level have gaps of 0.052 to 0.072 meV, a spread of 34% of their mean. With a transition under 1 K, that spread is unsure, and isn't among the values.", "With an eighth of the points on the mesh for the Fermi surface, λ comes out within 1%, and the transition within 0.1 K. The full mesh's density of states is within 3% of the converged one. The phonons' own mesh wasn't refined. The phonons were calculated directly at none of the wavevectors that would double the primitive cell, so an instability there could be missed."]}, "run_times": {"this_property": ["r²SCAN single point, 2 runs (9 atoms): 7 s (4×4×4 k-mesh) and 18 s (675 k-points) on 4 vCPUs (Intel Xeon).", "r²SCAN relaxation (9 atoms, 336 k-points, 4 steps): 9 s on 16 vCPUs (Intel Xeon).", "r²SCAN DFPT electron–phonon coupling with its ground state, Boltzmann resistivity and Eliashberg equations (9 atoms, 243 k-points, 9-point q-mesh, 4,608-point fine k- and q-mesh): 1.8 h on 60 vCPUs (Intel Xeon).", "Together these used 106 vCPU-hours."]}}